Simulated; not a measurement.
{"formula": "InSnSe", "space_group": "I4/mmm", "property": "plasma frequency and Fermi velocity", "method": {"name": "r²SCAN+rVV10", "program": "The DFT code and BoltzTraP2 26.3.1", "known_error": "In our tests on 28 metals, its plasma frequencies missed the measured ones by 13% in the median and were mostly too high, most of all in the magnets Fe and FeSn, at 1.7 and 2.6 times the measured."}, "notes": ["BoltzTraP2 interpolated the bands from 157 irreducible k-points. The sums over the Fermi surface are at 300 K, without spin–orbit coupling. The plasma frequency is Drude's, unscreened. All electrons are taken to have one mean free path λ, which isn't calculated. Correlations that make electrons heavier are left out."], "values": {"plasma_frequency_eV": 5.61, "rms_fermi_velocity_1e5_m_per_s": 10.2, "resistivity_times_mean_free_path_1e-16_ohm_m2": 16.8, "lowest_plasma_frequency_eV": 4.18, "highest_plasma_frequency_eV": 6.21, "resistivity_times_mean_free_path_along_best_axis_1e-16_ohm_m2": 13.6, "resistivity_times_mean_free_path_along_worst_axis_1e-16_ohm_m2": 32.3}, "structure": {"cell": {"a": 4.225, "c": 17.394}, "sites": [["In", "4e", 0, 0, 0.1685], ["Sn", "2a", 0, 0, 0], ["Sn", "2b", 0, 0, 0.5], ["Se", "4e", 0, 0, 0.3278]], "relaxed_in": "r²SCAN+rVV10", "starting_structure": "a calculated one from the Alexandria database"}, "ground_state": {"method": "r²SCAN+rVV10", "program": "dft", "energy_above_hull_meV_per_atom": 82, "magnetic_order": "none"}, "notes_on_the_results": {"notes": ["The plasma frequency is 6.21 eV in the ab plane and 4.18 along c, with a root mean square of 5.61. On their own k-mesh, these sums have 0.30 states per eV and atom at the Fermi level.", "The resistivity times λ is 13.6 × 10⁻¹⁶ Ω m² in the ab plane and 32.3 along c, with a harmonic mean of 16.8."]}, "run_times": {"this_property": ["r²SCAN+rVV10 single point with band energies (6 atoms, 400 k-points, bands at 60 k-points): 10 s on 4 vCPUs (AMD EPYC).", "r²SCAN+rVV10 single point with band energies, 2 runs (6 atoms, 400 k-points): 7 s (bands at 157 k-points) and 10 s (bands at 320 k-points) on 16 vCPUs (Intel Xeon).", "BoltzTraP2, band interpolation and Boltzmann transport, 2 runs (6 atoms, 4 bands): 11 s (60 irreducible k-points) and 11 s (157 irreducible k-points) on 4 vCPUs (Intel Xeon).", "Together these used 6.7 vCPU-minutes."]}}